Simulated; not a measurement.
{"formula": "MnAl", "space_group": "P4/mmm", "property": "electric field gradients and quadrupole couplings", "method": {"name": "r²SCAN", "program": "dft", "known_error": "In our tests on 74 crystals, none a known magnet or with a U, 83 quadrupole couplings lay typically 10% from the measured ones, but small ones can be far off, and in four salts with nearly degenerate d orbitals Fe's Mössbauer splittings were mostly 1.6 to 3 times too large."}, "notes": ["The gradients are for atoms at rest. Vzz is the tensor's principal value of largest size. A coupling is the size of eQVzz/h, for the isotope's tabulated quadrupole moment Q (Stone, IAEA, INDC(NDS)-0833, 2021).", "The gradients are those of the magnetic state, whose order, uneven filling of the orbitals or slight distortion can give a site a gradient or an asymmetry that the structure's symmetry forbids. Where it makes a site's atoms differ, the largest is given. An NQR line leaves out the hyperfine field of that order, which would split it.", "The remaining notes are on the crystal's structure and ground state.", "r²SCAN can give a metal moments that are too large, or that the real one lacks, and can choose the wrong order.", "r²SCAN's large moments on Mn made several metals' volumes over 5% too large in our tests."], "caution": "Some of these results are doubtful; see the notes after them.", "values": {"sites": {"Mn": {"Vzz_1e21_V_per_m2": 5.13, "asymmetry": 0.0, "isotope": "55Mn", "quadrupole_coupling_size_MHz": 40.9, "highest_NQR_line_MHz": 12.3}, "Al": {"Vzz_1e21_V_per_m2": -0.78, "asymmetry": 0.0, "Vzz_axis": "along c", "isotope": "27Al", "quadrupole_coupling_size_MHz": 2.78, "highest_NQR_line_MHz": 0.834}}}, "structure": {"cell": {"a": 2.786, "c": 3.578}, "sites": [["Mn", "1a", 0, 0, 0], ["Al", "1d", 0.5, 0.5, 0.5]], "relaxed_in": "r²SCAN", "starting_structure": "a calculated one from the Materials Project"}, "ground_state": {"method": "r²SCAN", "program": "dft", "energy_above_hull_meV_per_atom": 0, "magnetic_order": "antiferromagnetic"}, "notes_on_the_results": {"notes": ["By Löwdin's projections, Al's p orbital along the axis of Vzz holds 0.94 electrons, and the two across it 0.82 each on average. These counts move charge from anions to cations, so they compare only between sites with like neighbours, and to about 0.03 electron. So small an imbalance says little about the gradient.", "At Mn, a coarser mesh of k-points may change the gradient by up to a quarter, or by 0.04 × 10²¹ V/m² where it is small."]}, "run_times": {"this_property": ["r²SCAN single point with electric field gradients, 2 runs (4 atoms, spin-polarised): 11 s (17,248 k-points) and 12 s (7,056 k-points) on 16 vCPUs.", "r²SCAN single point (4 atoms, 3,888 k-points, spin-polarised): 18 s on 4 vCPUs (Intel Xeon).", "Together these used 7.3 vCPU-minutes."]}}